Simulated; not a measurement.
{"formula": "Mo4InGaC2", "space_group": "P-6m2", "property": "electric field gradients and quadrupole couplings", "method": {"name": "r²SCAN", "program": "dft", "known_error": "In our tests on 74 crystals, 83 quadrupole couplings of various elements lay typically 10% from the measured ones, and within 25% four times in five, though small ones can be far off."}, "notes": ["The gradients are for atoms at rest. Vzz is the tensor's principal value of largest size. A coupling is the size of eQVzz/h, for the isotope's tabulated quadrupole moment Q (Stone, IAEA, INDC(NDS)-0833, 2021). A site's number counts its element's sites in the structure's order.", "Spin–orbit coupling is left out, which can move the gradients at and beside In. In our tests it moved some heavy elements' by next to nothing, and Bi's in Bi₂Se₃ by over half."], "structure": {"cell": {"a": 3.094, "c": 13.443}, "sites": [["Mo", "2g", 0, 0, 0.3463], ["Mo", "2h", "1/3", "2/3", 0.1771], ["In", "1a", 0, 0, 0], ["Ga", "1d", "1/3", "2/3", 0.5], ["C", "2i", "2/3", "1/3", 0.2603]], "relaxed_in": "r²SCAN", "starting_structure": "a calculated one from the Open Quantum Materials Database"}, "values": {"sites": {"Mo1": {"Vzz_1e21_V_per_m2": 0.77, "asymmetry": 0.0, "isotope": "95Mo", "quadrupole_coupling_size_MHz": 0.407, "highest_NQR_line_MHz": 0.122}, "Mo2": {"Vzz_1e21_V_per_m2": 1.06, "asymmetry": 0.0, "isotope": "95Mo", "quadrupole_coupling_size_MHz": 0.562, "highest_NQR_line_MHz": 0.169}, "In": {"Vzz_1e21_V_per_m2": -20.4, "asymmetry": 0.0, "isotope": "115In", "quadrupole_coupling_size_MHz": 381, "highest_NQR_line_MHz": 63.5}, "Ga": {"Vzz_1e21_V_per_m2": -11.6, "asymmetry": 0.0, "Vzz_axis": "along c", "isotope": "69Ga", "quadrupole_coupling_size_MHz": 48.1, "highest_NQR_line_MHz": 24.1}, "C": {"Vzz_1e21_V_per_m2": 0.1, "asymmetry": 0.0}}}, "ground_state": {"method": "r²SCAN", "program": "dft", "energy_above_hull_meV_per_atom": 78, "magnetic_order": "none"}, "notes_on_the_results": {"notes": ["By Löwdin's projections, Ga's p orbital along the axis of Vzz holds 0.93 electrons, and the two across it 0.64 each on average. These counts move charge from anions to cations, so they compare only between sites with like neighbours, and to about 0.03 electron. In our tests such counts followed large changes of a gradient, but not always those of about 10%.", "At Mo1, Mo2, In and C, a coarser mesh of k-points may change the gradient by up to a quarter, or by 0.04 × 10²¹ V/m² where it is small."]}, "run_times": {"this_property": ["r²SCAN single point with electric field gradients (8 atoms, 4,056 k-points): 14 s on 16 vCPUs (AMD EPYC).", "r²SCAN single point with electric field gradients (8 atoms, 2,205 k-points): 27 s on 4 vCPUs (AMD EPYC).", "r²SCAN single point (8 atoms, 1,024 k-points): 21 s on 4 vCPUs (AMD EPYC).", "Together these used 6.9 vCPU-minutes."]}}